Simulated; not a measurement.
{"formula": "Sc3Ni7Al2", "space_group": "R-3m", "property": "relaxed structure and formation energy", "method": {"name": "r²SCAN", "program": "dft", "known_error": "On alloys and other crystals with few anions or none in our tests, it missed measured formation enthalpies by 0.05 eV per atom and volumes by 1.5% on average. Its competing phases and elements may have used any of our builds. Put on one zero, their energies agreed within 0.13 meV per atom in nine of ten, but about one magnetic run in fifty ended in another state."}, "notes": ["A learned potential took the relaxation's first steps, and DFT finished it. No distortion of lower symmetry was looked for, except any that an order of spins or orbitals brings, so the crystal may be unstable against one.", "The hull is built from a list of measured and predicted phases of these elements, in the same method. Most of those were relaxed by a learned potential and then loosely by DFT, which in a few left the potential's cell as it was.", "In our tests the cohesive energies of 22 transition metals missed by 0.4 eV per atom on average, and a compound carries its elements' errors in proportion.", "The states at the Fermi level are averaged over about 0.1 eV.", "A label such as Sc1 counts that element's sites, in the structure's order.", "The formation energy is relative to hcp Sc (ferromagnetic in r²SCAN, unlike the real metal; the moments lower that metal by about 40 meV per Sc atom), ferromagnetic fcc Ni and fcc Al.", "Our list of phases has no other structure of this formula, so none was compared."], "structure": {"cell": {"a": 4.955, "c": 22.979}, "sites": [["Sc", "3a", 0, 0, 0], ["Sc", "6c", 0, 0, 0.1397], ["Ni", "3b", 0, 0, 0.5], ["Ni", "18h", 0.1657, 0.8343, 0.2494], ["Al", "6c", 0, 0, 0.3337]], "relaxed_in": "r²SCAN", "before_relaxation": {"source": "a calculated one from the Alexandria database", "space_group": "R-3m", "cell": {"a": 4.999, "c": 23.194}, "sites": [["Sc", "3a", 0, 0, 0], ["Sc", "6c", 0, 0, 0.14], ["Ni", "3b", 0, 0, 0.5], ["Ni", "18h", 0.1655, 0.8345, 0.2494], ["Al", "6c", 0, 0, 0.3337]]}}, "values": {"formation_energy_eV_per_atom": -0.533, "energy_above_hull_meV_per_atom": 33, "cohesive_energy_eV_per_atom": 4.85, "band_gap_eV": 0.0, "states_at_fermi_level_per_eV_per_atom": 0.73, "unenhanced_sommerfeld_coefficient_mJ_per_K2_per_mol_of_atoms": 1.73, "density_g_per_cm3": 6.11, "volume_Å3_per_atom": 13.57, "magnetic_order": "none", "dimensions_of_bonding": 3, "is_polar": false, "nearest_neighbours_Å": {"Ni–Ni": 2.38, "Ni–Al": 2.4, "Sc–Ni": 2.79, "Sc–Al": 2.86}, "neighbours": {"Sc1": "6 Al at 2.86 Å, 12 Ni at 3.14 Å and 2 Sc at 3.21 Å", "Sc2": "12 Ni (6 at 2.79, 3 at 2.90 and 3 at 2.93 Å) and 4 Sc (3 at 3.12 and 1 at 3.21 Å)", "Ni1": "6 Ni at 2.38 Å and 6 Sc at 2.93 Å [icosahedron]", "Ni2": "5 Ni (1 at 2.38, 2 at 2.46 and 2 at 2.49 Å), 2 Al at 2.40 Å and 5 Sc (2 at 2.79, 1 at 2.90 and 2 at 3.14 Å) [icosahedron]", "Al": "6 Ni at 2.40 Å, 3 Sc at 2.86 Å and 3 Al at 2.86 Å"}, "lowest_mixture_of_other_formulas": [{"formula": "Sc6Ni16Al7", "space_group": "Fm-3m", "share_of_atoms": 0.604, "formation_energy_eV_per_atom": -0.599, "structure_is_from": "Alexandria"}, {"formula": "ScNi2", "space_group": "Fd-3m", "share_of_atoms": 0.281, "formation_energy_eV_per_atom": -0.488, "structure_is_from": "the Materials Project"}, {"formula": "Sc3Ni6Al2", "space_group": "Im-3m", "share_of_atoms": 0.115, "formation_energy_eV_per_atom": -0.59, "structure_is_by_analogy": true}], "energy_above_that_mixture_meV_per_atom": 33}, "notes_on_the_results": {"notes": ["The relaxed crystal is itself among the listed phases, one from Alexandria.", "No lower state came from starting with parallel or opposed spins."]}, "run_times": {"relaxation_and_ground_state": ["The learned potential PET-OMat, first guess at the structure, which DFT may not use (12 atoms): 8 s on 4 vCPUs (Intel Xeon).", "r²SCAN single point, 7 runs (12 atoms): from 8 s (196 k-points, light settings) to 19 s (675 k-points) on 4 vCPUs (AMD EPYC), summing to 94 s.", "r²SCAN single point, 3 runs (24 atoms, spin-polarised, light settings): from 15 s (98 k-points) to 30 s (128 k-points) on 16 vCPUs (AMD EPYC), summing to 74 s.", "r²SCAN relaxation, 2 runs (12 atoms): 8 s (256 k-points, 5 steps) and 14 s (675 k-points, 4 steps) on 16 vCPUs (AMD EPYC).", "r²SCAN single point with band energies (12 atoms, 256 k-points, bands at 150 k-points): 11 s on 16 vCPUs (AMD EPYC).", "Together these used 35 vCPU-minutes."]}}